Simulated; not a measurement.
{"formula": "Yb2Fe2O7", "space_group": "Fd-3m", "property": "a calculation that gave no result", "of": {"calculation": "the spins' linear response", "settings": {"transition": "Curie", "functional": "r2SCAN"}}, "method": {"name": "the spins' linear response, for the crystal as relaxed in r²SCAN+U (U = 2.5 eV on Fe)", "program": "dft"}, "notes": ["The remaining notes are on the crystal's structure and ground state.", "r²SCAN binds trivalent Yb too weakly, by about 0.6 eV for each Yb atom beyond its usual error, and divalent YbCl₂ by 0.4, in our tests against measurement. It also puts Yb's filled 4f levels too high, which narrows the gap of a compound of divalent Yb or closes it.", "r²SCAN+U can choose the wrong magnetic order, or give one to a crystal that really has none."], "caution": "The crystal's structure or ground state is in some doubt; see the notes after the results.", "structure": {"origin_choice": 2, "cell": {"a": 9.928}, "sites": [["Yb", "16c", 0, 0, 0], ["Fe", "16d", 0.5, 0.5, 0.5], ["O", "8a", 0.125, 0.125, 0.125], ["O", "48f", 0.4172, 0.125, 0.125]], "relaxed_in": "r²SCAN+U (U = 2.5 eV on Fe)", "starting_structure": "a guess, made by putting other elements into another crystal's structure, and relaxing or resizing it with learned potentials"}, "ground_state": {"method": "r²SCAN+U", "program": "dft", "energy_above_hull_meV_per_atom": 16, "magnetic_order": "ferrimagnetic"}, "notes_on_the_results": {"notes": ["The calculation in r²SCAN gave no ordering temperature. The response leaves out the U with which the crystal was relaxed. In this calculation the order doesn't hold, since some of its spins turn over or die, so there are no values.", "The remaining notes are on the crystal's structure and ground state.", "The Fe ions lie on a symmetry axis and, by a rough count from the net moment, may have their d level partly filled, and no run started from a Jahn–Teller distortion that alternates from ion to ion. So r²SCAN+U could have missed a gap that needs such a distortion, or an order of the orbitals or charges.", "The crystal comes out as a metal with its U, which suits insulators: a U favours moments, and an order of charges or orbitals that would open a gap can be missed.", "Spin–orbit coupling takes the ground state's density of states at the Fermi level from 0.17 to 0.35 per eV per atom."]}, "run_times": {"this_calculation": ["r²SCAN single point (22 atoms, 4×4×4 k-mesh, spin-polarised, light settings): 76 s on 4 vCPUs (Intel Xeon)."]}}